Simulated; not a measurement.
{"formula": "CuZr2S4", "space_group": "Fd-3m", "property": "surface energy and work function", "of": {"face": "(1 1 1)", "terminations": ["Zr, with Cu at 0.75 Å beneath it as cut", "Cu, with 4 S at 0.76 Å beneath it as cut"]}, "method": {"name": "r²SCAN on a slab", "program": "dft", "known_error": "In our r²SCAN tests, work functions were 0.2 eV too low on average and up to 0.7 (37 faces of 16 crystals), and five elements' mean surface energies within 21% of measurement; compounds' are untested."}, "notes": ["The surface stress is rough: in our test on one face of a metal, it went from 0.8 to 1.9 N/m with the mesh and the thickness.", "The cut breaks 6.4 Zr–S (2.59 Å) and 4.3 Cu–S (2.28 Å) bonds per nm², for the two new faces together.", "The slab's two sides differ, so its energy and stress are their means, and any pair of numbers is in the order of the terminations.", "The slab is bare and stoichiometric. A learned potential (PET-OMat) chose its cut and starting positions, from which r²SCAN relaxed it, with its middle held. A reconstruction may have been missed, and no other thickness was tried."], "structure": {"origin_choice": 2, "cell": {"a": 10.405}, "sites": [["Cu", "8a", 0.125, 0.125, 0.125], ["Zr", "16d", 0.5, 0.5, 0.5], ["S", "32e", 0.2514, 0.2514, 0.2514]], "relaxed_in": "r²SCAN", "starting_structure": "a calculated one from the Materials Project", "slab": {"atoms": 28, "thickness_A": 12.0, "surface_cell": {"a": 7.36, "b": 7.36, "gamma": 120.0}}}, "values": {"mean_surface_energy_J_per_m2": 0.84, "work_function_eV": [2.64, 5.35], "mean_tensile_surface_stress_averaged_over_directions_N_per_m": -1.1, "outer_atoms_move_out_from_slab_middle_A": [{"Zr": -0.45}, {"Cu": -0.9}]}, "ground_state": {"method": "r²SCAN", "program": "dft", "energy_above_hull_meV_per_atom": 0, "magnetic_order": "none"}, "notes_on_the_results": {"notes": ["Another cut of this face gives 0.77 J/m²."]}, "run_times": {"this_property": ["The learned potential PET-OMat, first guess at the structure, which DFT may not use (14 atoms): 11 s on 4 vCPUs (AMD EPYC).", "The learned potential PET-OMat, screening and relaxations of candidate slabs, 3 runs (at most 112 atoms): from 86 s (1 face) to 6.1 min (8 faces) on 16 vCPUs (AMD EPYC), summing to 9.5 min.", "r²SCAN relaxation in a fixed cell, 7 runs (cell with vacuum): from 25 s (28 atoms, 25 k-points, 5 steps) to 92 s (42 atoms, 20 k-points, 7 steps) on 16 vCPUs (AMD EPYC), summing to 7.3 min.", "r²SCAN single point, 10 runs: from 26 s (28 atoms, 64 k-points, cell with vacuum) to 2.4 min (28 atoms, 440 k-points) on 16 vCPUs (AMD EPYC), summing to 11 min.", "r²SCAN single point, 2 runs (14 atoms): 73 s (704 k-points) and 86 s (832 k-points) on 4 vCPUs (AMD EPYC).", "Together these used 7.6 vCPU-hours.", "These runs were for 7 cuts of its faces together."]}}